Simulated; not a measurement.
{"formula": "HfTaFe2", "space_group": "P4/mmm", "property": "Bader charges", "method": {"name": "r²SCAN, with Bader's analysis of the density", "program": "our DFT code", "known_error": "In our tests on over 100 crystals, our DFT code's and VASP's mean charges of an element differed by 0.01 e in the median, and by about 0.3 e at most, in perchlorates, where our DFT code's match a calculation with all the electrons."}, "notes": ["A Bader charge is not an oxidation state: in a salt it's usually smaller, and in an alloy it also counts how the atoms share the space.", "Our own script averages the atoms' charges, and gives any maximum of the density on a bond between two like atoms of a non-metal or metalloid to those atoms.", "Electrons between the atoms, as in an electride, count as an atom's unless the density has a maximum there.", "The values leave out spin–orbit coupling.", "The remaining notes are on the crystal's structure and ground state.", "r²SCAN puts the magnetic metals Cr, Fe and Co too low in energy beside many of their compounds, so one that has been made can seem unstable, most of all where that element is among its competing phases.", "r²SCAN can give a metal moments that are too large, or that the real one lacks, and can choose the wrong order."], "values": {"mean_charges_e": {"Hf": 1.31, "Ta": 0.71, "Fe": -1.01}, "mean_basin_volumes_Å3": {"Hf": 13.3, "Ta": 15.6, "Fe": 15.3}}, "structure": {"cell": {"a": 4.415, "c": 3.047}, "sites": [["Hf", "1a", 0, 0, 0], ["Ta", "1c", 0.5, 0.5, 0], ["Fe", "2e", 0, 0.5, 0.5]], "relaxed_in": "r²SCAN", "starting_structure": "a calculated one from the Alexandria database"}, "ground_state": {"method": "r²SCAN", "program": "our DFT code", "energy_above_hull_meV_per_atom": 118, "magnetic_order": "antiferromagnetic"}, "run_times": {"this_property": ["Our DFT code, r²SCAN single point with Bader charges (8 atoms, 1,792 k-points, spin-polarised): 35 s on 16 vCPUs (AMD EPYC)."]}}